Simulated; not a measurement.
{"fragment": "Zn(C2H5)I", "formula": "ZnC2H5I", "face": "Mo(110)", "about": "Part of a network of reactions for the thermal atomic layer deposition of Mo on itself. The slab was cut from the crystal at rev-vdW-DF2's lattice (a = 3.149 Å), and is 6.7 Å thick, with its lowest 50% of atoms held. In rev-vdW-DF2's tests of this slab with Cl, CO and an adatom, a finer k-mesh than the energies' moved an energy of adsorption by up to 0.03 eV (1.5%), a wider cell (where the site was the same) by 0.02 eV (0.8%), and more held layers by 0.02 eV (0.9%), where the percentages are of those energies' mean size. ", "method": "Plane-wave PAW DFT. rev-vdW-DF2 made the structures and vibrations, from starts that learned potentials proposed, and r²SCAN+rVV10, optB88-vdW and RPBE are single points on those structures. optB88-vdW is close kin to rev-vdW-DF2, so their agreement shows little, and RPBE has no dispersion, so it binds large fragments too weakly. A star marks what is adsorbed. Each fragment is alone in its cell on a clean face, where a film that grows is crowded and rough. Energies are electronic, with no zero-point energy unless they say so. The slab is Mo64, with its lowest 32 atoms held, in a cell of 1.12 nm² by 25 Å, with a dipole correction. Its k-mesh is 2×2 shifted for structures and 3×3 for energies, which are extrapolated from a Gaussian smearing of 0.2 eV. Each energy had a search for lower electronic states. rev-vdW-DF2's also tested for a magnet, and the other methods have spin only where it found one. Free molecules and solids were relaxed in rev-vdW-DF2 too, in cells and meshes of their own, and each method has one cutoff for them and the slab. Atoms count as bonded within 1.22 times the sum of their covalent radii plus 0.1 Å, and hollows of different stacking aren't told apart. Wavenumbers are with the slab held still, so by the reduced mass the stretch of a bond to one of its atoms is too low, by up to about half where that atom is much the lighter.", "search": "The learned potential PET-MAD relaxed 112 starts, which were made by docking it at random sites. Another learned potential relaxed 144 more starts. DFT relaxed 3 of the proposed structures.", "known_errors": ["Against 9 binding energies of H, O and small molecules on Ru, Rh and Ir, derived from measurements, the mean absolute error was 0.33 eV (29% of the mean size) in rev-vdW-DF2, 0.49 (43%) in r²SCAN+rVV10, 0.33 (29%) in optB88-vdW and 0.29 (25%) in RPBE. In rev-vdW-DF2, all of them were too strong. RPBE's error is mostly that of NH₃ and two alkanes, which it binds too weakly or not at all. In rev-vdW-DF2, 7 differences between them of over 0.2 eV (0.61 on average) were 25% off, and 100% had the right sign. So rev-vdW-DF2 missed our pass mark (0.2 eV and 25%, with differences under 50% off and 85% right in sign). Trends between faces are barely tested. No measured case had a halogen, a precursor or a large ligand, or was on Mo or a compound.", "In all 26 whole reactions that were checked against tabulated enthalpies (of metal halides, carbonyls and RuO₄), all four methods put the way from the gaseous precursor to the film too far uphill, by a mean 1.6 to 1.9 eV a molecule (47% to 57% of the mean size). Their spread doesn't show this error, and how it's shared among the steps is unknown.", "A random 75 early fragments were searched again, about three times as hard and from another seed. In rev-vdW-DF2 that found a state over 0.1 eV lower (3% of a mean formation energy) in 6 of them, by at most 0.8 eV. The larger ones among them had had about 50 to 65 starts on PET-MAD, where later ones have 112."], "first_starts_that_became_something_else_on_PET-MAD": {"Zn(C2H5)* + I*": 99, "Zn* + C2H5* + I*": 9, "ZnI* + C2H5*": 4}, "outcome": "No minimum was found in which it stays whole. In rev-vdW-DF2 the lowest of its starts relaxed to Zn(C2H5)* + I*.", "doubts": ["Some of these results are doubtful; see the notes after them."], "notes_on_the_results": {"doubts": ["It has a pose in rev-vdW-DF2 that counts as broken, though its Zn–I distance is only 3.33 Å, so whether it stays whole depends on where a bond is taken to end."]}, "run_times": ["a search for a fragment's poses with the learned potential PET-MAD (73 atoms): 310 s on 16 vCPUs (Intel Xeon).", "relaxations with a learned potential, and not DFT (73 atoms): 45 s on one shared H100.", "rev-vdW-DF2 relaxation of a slab, 4 runs (64 to 73 atoms): 29 to 864 s each on 16 vCPUs (AMD EPYC, Intel Xeon).", "rev-vdW-DF2 single point on a slab, with a search for lower electronic states, 2 runs (64 atoms): 20 to 281 s each on 16 vCPUs (AMD EPYC).", "r²SCAN+rVV10 single point on a slab, with a search for lower electronic states (64 atoms): 166 s on 16 vCPUs (AMD EPYC).", "optB88-vdW single point on a slab, with a search for lower electronic states (64 atoms): 41 s on 16 vCPUs (AMD EPYC).", "RPBE single point on a slab, with a search for lower electronic states (64 atoms): 45 s on 16 vCPUs (AMD EPYC)."]}